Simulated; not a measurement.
{"formula": "AgCu3In4Te8", "space_group": "P1", "property": "Raman spectrum", "method": {"name": "harmonic modes at Γ, from force constants by displacements in r²SCAN+rVV10, and Born charges and Raman tensors by perturbation theory in r²SCAN, with Placzek's formula for a powder's areas at 532 nm and 300 K, off resonance", "program": "The DFT code, with our own scripts for the modes, their symmetries and their areas", "known_error": "In our tests on 40 insulators, half of 110 measured Raman lines were met within 1.4%, and nine in ten within 7%."}, "notes": ["Strongest means of largest area. Widths aren't calculated, and a narrow line may stand taller.", "Only a few kinds of bond are examined in naming a mode's motion, so it may also stretch others.", "Polar modes are given at their transverse frequencies, with only the Raman area that is scattered within about 15 cm⁻¹ of those. Their longitudinal and oblique waves scatter at other frequencies, and are left out of the lines, the total and the shares.", "Copper's filled 3d levels lie too high in r²SCAN, which often makes the gap far too narrow, so the electrons' response may be several times too large.", "Stability away from Γ wasn't calculated.", "The values leave out spin–orbit coupling.", "The remaining notes are on the crystal's structure and ground state.", "The ground state's two gaps alone don't show whether spin–orbit coupling has inverted the bands.", "r²SCAN+rVV10 puts Cu's and Ag's filled d levels too high, so such a compound's gap is typically 0.6 to 1.1 eV too narrow, and can close.", "With spin–orbit coupling a gap in r²SCAN+rVV10 is usually too narrow, unless the bands are inverted, so it needn't be nearer the real one than the gap without."], "caution": "Some of these results are doubtful; see the notes after them.", "structure": {"cell": {"a": 6.255, "b": 7.669, "c": 11.719, "alpha": 77.33, "beta": 74.52, "gamma": 65.94}, "sites": [["Ag", "1a", 0, 0, 0], ["Cu", "1a", -0.002, 0.5024, 0.4978], ["Cu", "1a", 0.7463, 0.1274, 0.3798], ["Cu", "1a", 0.7517, 0.6254, 0.8675], ["In", "1a", 0.2471, 0.3764, 0.1273], ["In", "1a", 0.2506, 0.8768, 0.6197], ["In", "1a", 0.5002, 0.2561, 0.7444], ["In", "1a", 0.4981, 0.7466, 0.2529], ["Te", "1a", 0.0875, 0.813, 0.4357], ["Te", "1a", 0.1013, 0.3305, 0.9322], ["Te", "1a", 0.3682, 0.2085, 0.5452], ["Te", "1a", 0.4005, 0.6872, 0.0475], ["Te", "1a", 0.6386, 0.064, 0.1994], ["Te", "1a", 0.6573, 0.5658, 0.6828], ["Te", "1a", 0.8674, 0.9218, 0.8163], ["Te", "1a", 0.8731, 0.4206, 0.3301]], "relaxed_in": "r²SCAN+rVV10", "starting_structure": "a calculated one from the Materials Project"}, "values": {"lines_allowed_by_symmetry": 45, "strongest_line_cm-1": null, "strongest_line_percent_of_area": null, "strongest_line_efficiency_1e-9_per_cm_per_sr": null, "total_efficiency_1e-9_per_cm_per_sr": null, "lines": [{"frequency_cm-1": 36, "symmetry": "A", "area_percent_of_strongest": null, "kinetic_energy_and_motion": "Te 47%, Ag 25%, In 16%"}, {"frequency_cm-1": 38, "symmetry": "A", "area_percent_of_strongest": null, "kinetic_energy_and_motion": "Te 44%, Ag 31%, In 17%"}, {"frequency_cm-1": 40, "symmetry": "A", "area_percent_of_strongest": null, "kinetic_energy_and_motion": "Te 46%, Ag 25%, In 20%"}, {"frequency_cm-1": 42, "symmetry": "A", "area_percent_of_strongest": null, "kinetic_energy_and_motion": "Te 46%, In 28%, Ag 17%"}, {"frequency_cm-1": 47, "symmetry": "A", "area_percent_of_strongest": null, "kinetic_energy_and_motion": "Te 47%, In 38%"}, {"frequency_cm-1": 49, "symmetry": "A", "area_percent_of_strongest": null, "kinetic_energy_and_motion": "Te 50%, In 24%, Cu 24%"}, {"frequency_cm-1": 50, "symmetry": "A", "area_percent_of_strongest": null, "kinetic_energy_and_motion": "Te 46%, In 45%"}, {"frequency_cm-1": 52, "symmetry": "A", "area_percent_of_strongest": null, "kinetic_energy_and_motion": "Te 49%, In 30%, Cu 20%"}, {"frequency_cm-1": 56, "symmetry": "A", "area_percent_of_strongest": null, "kinetic_energy_and_motion": "Te 43%, In 33%, Cu 17%"}, {"frequency_cm-1": 59, "symmetry": "A", "area_percent_of_strongest": null, "kinetic_energy_and_motion": "Te 46%, In 36%"}, {"frequency_cm-1": 60, "symmetry": "A", "area_percent_of_strongest": null, "kinetic_energy_and_motion": "Te 46%, In 33%, Cu 18%"}, {"frequency_cm-1": 64, "symmetry": "A", "area_percent_of_strongest": null, "kinetic_energy_and_motion": "Te 45%, In 29%, Cu 23%"}, {"frequency_cm-1": 66, "symmetry": "A", "area_percent_of_strongest": null, "kinetic_energy_and_motion": "Te 45%, In 30%, Cu 24%"}, {"frequency_cm-1": 67, "symmetry": "A", "area_percent_of_strongest": null, "kinetic_energy_and_motion": "Te 45%, In 34%, Cu 20%"}, {"frequency_cm-1": 86, "symmetry": "A", "area_percent_of_strongest": null, "kinetic_energy_and_motion": "Te 56%, In 30%"}, {"frequency_cm-1": 92, "symmetry": "A", "area_percent_of_strongest": null, "kinetic_energy_and_motion": "Te 56%, Cu 27%"}, {"frequency_cm-1": 112, "symmetry": "A", "area_percent_of_strongest": null, "kinetic_energy_and_motion": "Te 50%, Ag 18%, Cu 18%"}, {"frequency_cm-1": 117, "symmetry": "A", "area_percent_of_strongest": null, "kinetic_energy_and_motion": "Te 42%, Ag 23%, Cu 19%"}, {"frequency_cm-1": 125, "symmetry": "A", "area_percent_of_strongest": null, "kinetic_energy_and_motion": "Te 45%, Cu 24%, Ag 21%"}, {"frequency_cm-1": 125, "symmetry": "A", "area_percent_of_strongest": null, "kinetic_energy_and_motion": "Te 44%, Cu 27%, Ag 19%"}, {"frequency_cm-1": 128, "symmetry": "A", "area_percent_of_strongest": null, "kinetic_energy_and_motion": "Te 91%"}, {"frequency_cm-1": 129, "symmetry": "A", "area_percent_of_strongest": null, "kinetic_energy_and_motion": "Te 86%"}, {"frequency_cm-1": 132, "symmetry": "A", "area_percent_of_strongest": null, "kinetic_energy_and_motion": "Te 54%, Ag 25%"}, {"frequency_cm-1": 139, "symmetry": "A", "area_percent_of_strongest": null, "kinetic_energy_and_motion": "Te 97%"}, {"frequency_cm-1": 141, "symmetry": "A", "area_percent_of_strongest": null, "kinetic_energy_and_motion": "Cu 45%, Te 38%; stretches Cu–Te"}, {"frequency_cm-1": 144, "symmetry": "A", "area_percent_of_strongest": null, "kinetic_energy_and_motion": "Cu 52%, Te 27%, In 17%; stretches Cu–Te"}, {"frequency_cm-1": 150, "symmetry": "A", "area_percent_of_strongest": null, "kinetic_energy_and_motion": "Cu 48%, Te 32%, In 15%; stretches Cu–Te"}, {"frequency_cm-1": 155, "symmetry": "A", "area_percent_of_strongest": null, "kinetic_energy_and_motion": "Te 40%, Cu 31%, In 25%"}, {"frequency_cm-1": 157, "symmetry": "A", "area_percent_of_strongest": null, "kinetic_energy_and_motion": "Cu 46%, Te 41%; stretches Cu–Te"}, {"frequency_cm-1": 159, "symmetry": "A", "area_percent_of_strongest": null, "kinetic_energy_and_motion": "Te 38%, Cu 37%, In 22%; stretches Cu–Te"}, {"frequency_cm-1": 160, "symmetry": "A", "area_percent_of_strongest": null, "kinetic_energy_and_motion": "Te 50%, In 30%, Cu 20%"}, {"frequency_cm-1": 162, "symmetry": "A", "area_percent_of_strongest": null, "kinetic_energy_and_motion": "Te 45%, Cu 40%; stretches Cu–Te"}, {"frequency_cm-1": 164, "symmetry": "A", "area_percent_of_strongest": null, "kinetic_energy_and_motion": "Te 46%, Cu 30%, In 24%; stretches Cu–Te"}, {"frequency_cm-1": 165, "symmetry": "A", "area_percent_of_strongest": null, "kinetic_energy_and_motion": "Te 49%, In 37%"}, {"frequency_cm-1": 166, "symmetry": "A", "area_percent_of_strongest": null, "kinetic_energy_and_motion": "Te 45%, Cu 44%; stretches Cu–Te"}, {"frequency_cm-1": 166, "symmetry": "A", "area_percent_of_strongest": null, "kinetic_energy_and_motion": "Te 51%, In 44%"}, {"frequency_cm-1": 168, "symmetry": "A", "area_percent_of_strongest": null, "kinetic_energy_and_motion": "Te 50%, In 41%"}, {"frequency_cm-1": 170, "symmetry": "A", "area_percent_of_strongest": null, "kinetic_energy_and_motion": "Te 55%, In 32%"}, {"frequency_cm-1": 171, "symmetry": "A", "area_percent_of_strongest": null, "kinetic_energy_and_motion": "Te 51%, In 32%, Cu 17%; stretches Cu–Te"}, {"frequency_cm-1": 171, "symmetry": "A", "area_percent_of_strongest": null, "kinetic_energy_and_motion": "Te 49%, In 37%"}, {"frequency_cm-1": 173, "symmetry": "A", "area_percent_of_strongest": null, "kinetic_energy_and_motion": "Te 53%, In 34%"}, {"frequency_cm-1": 174, "symmetry": "A", "area_percent_of_strongest": null, "kinetic_energy_and_motion": "Te 54%, In 41%"}, {"frequency_cm-1": 176, "symmetry": "A", "area_percent_of_strongest": null, "kinetic_energy_and_motion": "Te 52%, In 38%"}, {"frequency_cm-1": 178, "symmetry": "A", "area_percent_of_strongest": null, "kinetic_energy_and_motion": "Te 54%, In 38%"}, {"frequency_cm-1": 180, "symmetry": "A", "area_percent_of_strongest": null, "kinetic_energy_and_motion": "In 52%, Te 45%"}], "optical_modes_by_where_symmetry_allows_them": {"Raman and infrared": "45A"}, "mean_electronic_permittivity": 11.41}, "ground_state": {"method": "r²SCAN+rVV10", "program": "dft", "energy_above_hull_meV_per_atom": 2, "magnetic_order": "none"}, "notes_on_the_results": {"notes": ["In r²SCAN+rVV10 the least direct gap is only 0.46 eV, under our limit of 0.7 eV, below which a response of third order depends strongly on the gap, and may not be converged. So the lines' areas are unsettled, and nothing that rests on them counts as a value.", "Its lines under 50 cm⁻¹ aren't counted among the strongest, in the shares or in the efficiencies. They lie close to the laser's own line, and their areas go nearly as the inverse square of an unsure frequency. As calculated, and in percent of the strongest line above 50 cm⁻¹, those areas are under 1 at 36, under 1 at 38, 1 at 40, under 1 at 42, under 1 at 47 and under 1 at 49 cm⁻¹.", "By the unsettled areas, the line of largest area above 50 cm⁻¹, at 128 cm⁻¹ and of symmetry A, has an efficiency of 35301 × 10⁻⁹ per cm and steradian, and 53% of the area of all the transverse lines above 50 cm⁻¹. Together, they have 66951 × 10⁻⁹ per cm and steradian.", "In the vibration at 128 cm⁻¹, with the largest move of an atom taken as 0.1 Å, the first-order changes of length include +0.01 to +0.09 Å for Cu–Te (2.56 to 2.58 Å long), −0.05 to +0.09 Å for Ag–Te (2.75 to 2.76 Å long) and −0.10 to 0.00 Å for In–Te (2.80 to 2.83 Å long, and changing most at 2.83).", "For the three strongest lines above 50 cm⁻¹ by the unsettled areas, the sites with at least 15% of the kinetic energy are: Te1 (16%), Te6 (16%) and Te3 (15%) in the A line at 128 cm⁻¹; Ag (21%) and Te4 (19%) in the A line at 125 cm⁻¹; Te2 (21%) and Ag (19%) in the A line at 125 cm⁻¹. An element's sites are numbered in the structure's order.", "With a least direct gap of only 0.46 eV in r²SCAN+rVV10, the Raman strengths are rough, and in our test a gap of 1.2 eV gave ZnO the wrong strongest line. They grow fast as a gap narrows, so any error in the gap shows in them, and a laser of 2.33 eV that is near the real gap, or above it, gives other strengths, by resonance."]}, "run_times": {"this_property": ["r²SCAN+rVV10 finite-difference Γ-point phonons with their ground state (16 atoms, 90 k-points): 13 min on 16 vCPUs (AMD EPYC).", "r²SCAN DFPT permittivity and Born charges with their ground state (16 atoms, 90 k-points, further k-points of its own for the field's response): 5.3 min on 16 vCPUs (AMD EPYC).", "r²SCAN DFPT Raman tensors and χ⁽²⁾ with their ground state (16 atoms, 24 k-points, 168-point k-mesh for the density and further k-points of its own for the field's response): 5.8 h on 16 vCPUs (Intel Xeon).", "Together these used 98 vCPU-hours."]}}